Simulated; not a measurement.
{"formula": "MgZn3O4", "space_group": "Pmn2_1", "property": "point defect", "of": {"defect": "O vacancy", "site": ["O", "2a", 0, 0.1657, 0.6195]}, "method": {"name": "DD-RSH-CAM supercell at one k-point, with the atoms held where r²SCAN left them after a search in PBEsol, and corrected for its size", "program": "VASP 6.6.1, with our DFT code for the band gap and the permittivities, and pydefect 0.10.1 for the correction", "known_error": "Seven anion vacancies' levels were 0.2 eV from measured ones on average."}, "notes": ["Charges from +2 to 0 were calculated, in a supercell of 64 atoms whose images lie 10.0 Å apart. There, at one mean-value k-point, away from Γ, VASP relaxed nine defect structures with PBEsol, and then, with r²SCAN, the best at each charge that the defect held. A relaxation stops, often at its first step in the second functional, once it is predicted to gain under 4 meV more in the first or 8 meV in the second, and that gain is counted. One that runs out of steps may have up to 50 meV left. The size correction (after Kumagai and Oba) uses a static permittivity of 7.6 to 8.5 by axis. Of three sites it is on the one that is lowest at a charge of +2, by 0.24 and 0.37 eV in PBEsol. Its other charges were started only there, and on another site its levels may differ.", "In our tests on nine oxides of Zn, Cd or main-group metals, DD-RSH-CAM's gap was always wider than the measured one, by 0.7 eV on average. So this gap may be too wide, and levels may lie nearer one edge or both than is given.", "The remaining notes are on the crystal's structure and ground state.", "The gap of an oxide of Zn, Cd, In or tetravalent Sn in r²SCAN is often half the real one."], "caution": "Some of these results are doubtful; see the notes after them.", "values": {"host_band_gap_eV": 4.89, "stable_charges": [2, 0], "further_charges_may_be_stable": true, "transition_levels": [{"charges": "+2/0", "above_valence_band_eV": 3.3, "below_conduction_band_eV": 1.59}]}, "structure": {"cell": {"a": 6.486, "b": 5.617, "c": 5.187}, "sites": [["Mg", "2a", 0, 0.1659, 0], ["Zn", "2a", 0, 0.8307, 0.4997], ["Zn", "4b", 0.2499, 0.3342, 0.5], ["O", "2a", 0, 0.1657, 0.6195], ["O", "2a", 0, 0.8339, 0.1175], ["O", "4b", 0.2487, 0.3326, 0.1178]], "relaxed_in": "r²SCAN", "starting_structure": "a calculated one from the Alexandria database"}, "ground_state": {"method": "r²SCAN", "program": "our DFT code", "energy_above_hull_meV_per_atom": 24, "magnetic_order": "none"}, "notes_on_the_results": {"notes": ["VASP then ran DD-RSH-CAM on three of the defect's structures and on the perfect cell, with the atoms held. Those are the states that were stable in r²SCAN or might become so, and the hybrid hasn't tested any other charge. The valence-band top is the perfect cell's highest level, moved by r²SCAN's step from its k-point to the true top, and the gap of 4.9 eV is DD-RSH-CAM's by our DFT code. DD-RSH-CAM's share of exact exchange falls from 100% at short range to 26% at long range, which is the inverse of the crystal's electronic permittivity, and is half way between at 0.3 Å.", "As the Fermi level rises through the gap, the defect's charge goes from +2 to 0. (+2/0) lies 3.30 eV above the valence-band top and 1.59 eV below the conduction-band bottom. It takes more than one electron at once, but there the charge +1 lies 0.07 eV higher, so near that a negative U isn't shown. No negative state was found to be stable in the gap.", "Counting from the valence-band top, the study from r²SCAN's energies, in HSE06's gap of 3.2 eV, has (+2/0) at 1.94 eV. That puts (+2/0) 1.26 eV below HSE06's conduction-band bottom.", "At a charge of +2, its nearest Mg (at first 1.97 Å away) moves about 0.75 Å outwards, and its 3 nearest Zn (at first 1.98 Å away) move about 0.45 Å outwards. At a charge of 0, its nearest Mg (at first 1.97 Å away) moves about 0.1 Å outwards, and its 3 nearest Zn (at first 1.98 Å away) move about 0.25 Å inwards.", "No run was made at a negative charge, since the search stops where PBEsol shows no level of the defect's own for more electrons, so such a state isn't ruled out."]}, "run_times": {"this_property": ["Our DFT code, r²SCAN DFPT permittivity and Born charges with their ground state (16 atoms, 96 k-points, further k-points of its own for the field's response): 46 s on 16 vCPUs (AMD EPYC).", "Our DFT code, RPA@r²SCAN dielectric matrix at one q-point with its ground state (16 atoms, 2 k-points, 788 empty bands, 150 eV screening cutoff): 11 s on 16 vCPUs (AMD EPYC).", "Our DFT code, DD-RSH-CAM single point (16 atoms, 54 k-points): 63 s on 16 vCPUs (AMD EPYC).", "Our DFT code, DD-RSH-CAM's screened stand-in single point with band energies (16 atoms, 54 k-points, bands at 1 k-point): 64 s on 16 vCPUs (AMD EPYC).", "Our DFT code, r²SCAN single point (16 atoms, 48 k-points): 11 s on 4 vCPUs (AMD EPYC).", "Our DFT code, HSE06 single point with band energies (16 atoms, 54 k-points, bands at 1 k-point): 48 s on 16 vCPUs (AMD EPYC).", "Our DFT code, r²SCAN single point with band energies (16 atoms, 108 k-points, bands at 4 k-points): 14 s on 4 vCPUs (AMD EPYC).", "Our DFT code, r²SCAN DFPT Γ-point phonons, permittivity and Born charges with their ground state (16 atoms, 96 k-points, further k-points of its own for the field's response): 77 s on 16 vCPUs (AMD EPYC).", "pydefect, finite-size charge corrections, 10 runs: 2 to 3 s each on 4 vCPUs (AMD EPYC), summing to 25 s.", "Its runs, timed or not, include those on the perfect crystal, and the semilocal search for the defect's structures."]}}